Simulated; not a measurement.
{"formula": "V2CrFe", "space_group": "P4/mmm", "property": "electric field gradients and quadrupole couplings", "method": {"name": "r²SCAN", "program": "dft", "known_error": "In our tests on 74 crystals, none a known magnet or with a U, 83 quadrupole couplings lay typically 10% from the measured ones, but small ones can be far off, and in four salts with nearly degenerate d orbitals Fe's Mössbauer splittings were mostly 1.6 to 3 times too large."}, "notes": ["The gradients are for atoms at rest. Vzz is the tensor's principal value of largest size. A coupling is the size of eQVzz/h, for the isotope's tabulated quadrupole moment Q (Stone, IAEA, INDC(NDS)-0833, 2021).", "The gradients are those of the magnetic state, whose order, uneven filling of the orbitals or slight distortion can give a site a gradient or an asymmetry that the structure's symmetry forbids. Where it makes a site's atoms differ, the largest is given. An NQR line leaves out the hyperfine field of that order, which would split it.", "The remaining notes are on the crystal's structure and ground state.", "r²SCAN can give a metal moments that are too large, or that the real one lacks, and can choose the wrong order."], "caution": "Some of these results are doubtful; see the notes after them.", "structure": {"cell": {"a": 4.136, "c": 2.962}, "sites": [["V", "2e", 0, 0.5, 0.5], ["Cr", "1a", 0, 0, 0], ["Fe", "1c", 0.5, 0.5, 0]], "relaxed_in": "r²SCAN", "starting_structure": "a calculated one from the Open Quantum Materials Database"}, "values": {"sites": {"V": {"Vzz_1e21_V_per_m2": 0.67, "asymmetry": 0.43, "Vzz_axis": "at right angles to c", "isotope": "51V", "quadrupole_coupling_size_MHz": 0.842, "highest_NQR_line_MHz": 0.177}, "Cr": {"Vzz_1e21_V_per_m2": -2.61, "asymmetry": 0.0, "isotope": "53Cr", "quadrupole_coupling_size_MHz": 9.48, "highest_NQR_line_MHz": 4.74}, "Fe": {"Vzz_1e21_V_per_m2": 1.98, "asymmetry": 0.0}}}, "ground_state": {"method": "r²SCAN", "program": "dft", "energy_above_hull_meV_per_atom": 0, "magnetic_order": "ferrimagnetic"}, "notes_on_the_results": {"notes": ["By Löwdin's projections, V's d orbitals hold 3.92 electrons, and dxy + dx²−y² − (dxz + dyz)/2 − dz² is +0.11, with z along the axis of Vzz. These counts move charge from anions to cations, so they compare only between sites with like neighbours, and to about 0.03 electron. A positive imbalance makes Vzz more positive, but uneven p orbitals, which aren't counted, often outweigh it.", "At Cr and Fe, a coarser mesh of k-points may change the gradient by up to a quarter, or by 0.04 × 10²¹ V/m² where it is small."]}, "run_times": {"this_property": ["r²SCAN single point with electric field gradients, 2 runs (4 atoms, spin-polarised): 45 s (7,448 k-points) and 88 s (18,772 k-points) on 16 vCPUs (AMD EPYC).", "r²SCAN single point (4 atoms, 4,312 k-points, spin-polarised): 81 s on 4 vCPUs (AMD EPYC).", "Together these used 41 vCPU-minutes."]}}